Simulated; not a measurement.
{"formula": "Rh6SiB3", "space_group": "P2_1/m", "property": "electric field gradients and quadrupole couplings", "method": {"name": "r²SCAN", "program": "dft", "known_error": "In our tests on 74 crystals, 83 quadrupole couplings of various elements lay typically 10% from the measured ones, and within 25% four times in five, though small ones can be far off."}, "notes": ["The gradients are for atoms at rest. Vzz is the tensor's principal value of largest size. A coupling is the size of eQVzz/h, for the isotope's tabulated quadrupole moment Q (Stone, IAEA, INDC(NDS)-0833, 2021). A site's number counts its element's sites in the structure's order."], "caution": "Some of these results are doubtful; see the notes after them.", "structure": {"cell": {"a": 8.865, "b": 3.388, "c": 8.418, "beta": 109.65}, "sites": [["Rh", "2e", 0.0594, 0.25, 0.3935], ["Rh", "2e", 0.217, 0.25, 0.779], ["Rh", "2e", 0.4081, 0.25, 0.5718], ["Rh", "2e", 0.4374, 0.25, 0.0964], ["Rh", "2e", 0.7315, 0.25, 0.7275], ["Rh", "2e", 0.9099, 0.25, 0.0509], ["Si", "2e", 0.7835, 0.25, 0.4276], ["B", "2e", 0.4145, 0.25, 0.3298], ["B", "2e", 0.6685, 0.25, 0.0536], ["B", "2e", 0.9846, 0.25, 0.815]], "relaxed_in": "r²SCAN", "starting_structure": "a calculated one from the Alexandria database"}, "values": {"sites": {"Rh1": {"Vzz_1e21_V_per_m2": -2.82, "asymmetry": 0.51}, "Rh2": {"Vzz_1e21_V_per_m2": 3.57, "asymmetry": 0.59}, "Rh3": {"Vzz_1e21_V_per_m2": -4.17, "asymmetry": 0.29}, "Rh4": {"Vzz_1e21_V_per_m2": -2.57, "asymmetry": 0.24}, "Rh5": {"Vzz_1e21_V_per_m2": -3.88, "asymmetry": 0.56}, "Rh6": {"Vzz_1e21_V_per_m2": -12.2, "asymmetry": 0.24}, "Si": {"Vzz_1e21_V_per_m2": -2.78, "asymmetry": 0.9}, "B1": {"Vzz_1e21_V_per_m2": 0.63, "asymmetry": 0.55, "Vzz_axis": "at 79° to its shortest bond (to Rh)", "isotope": "11B", "quadrupole_coupling_size_MHz": 0.616, "highest_NQR_line_MHz": 0.323}, "B2": {"Vzz_1e21_V_per_m2": 0.85, "asymmetry": 0.04, "Vzz_axis": "along c", "isotope": "11B", "quadrupole_coupling_size_MHz": 0.838, "highest_NQR_line_MHz": 0.419}, "B3": {"Vzz_1e21_V_per_m2": 0.57, "asymmetry": 0.49, "Vzz_axis": "at 65° to its shortest bond (to Rh)", "isotope": "11B", "quadrupole_coupling_size_MHz": 0.557, "highest_NQR_line_MHz": 0.289}}}, "ground_state": {"method": "r²SCAN", "program": "dft", "energy_above_hull_meV_per_atom": 62, "magnetic_order": "none"}, "notes_on_the_results": {"notes": ["By Löwdin's projections, B1's p orbital along the axis of Vzz holds 0.78 electrons, and the two across it 0.84 each on average; B2's p orbital along the axis of Vzz holds 0.74 electrons, and the two across it 0.85 each on average; B3's p orbital along the axis of Vzz holds 0.80 electrons, and the two across it 0.84 each on average. These counts move charge from anions to cations, so they compare only between sites with like neighbours, and to about 0.03 electron. In our tests an imbalance of under 0.2 electron followed the gradient poorly.", "At Rh1, Rh2, Rh3, Rh4, Rh5, Rh6 and Si, a coarser mesh of k-points may change the gradient by up to a quarter, or by 0.04 × 10²¹ V/m² where it is small.", "Where the asymmetry is near 1, Vzz's sign and axis say little."]}, "run_times": {"this_property": ["r²SCAN single point with electric field gradients, 2 runs (20 atoms): 23 s (384 k-points) and 39 s (770 k-points) on 16 vCPUs (Intel Xeon).", "r²SCAN single point (20 atoms, 384 k-points): 35 s on 16 vCPUs (Intel Xeon).", "Together these used 26 vCPU-minutes."]}}